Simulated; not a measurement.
{"formula": "Cu3Au6Ga2", "space_group": "P-1", "property": "orbital make-up of the electronic states", "method": {"name": "r²SCAN, with Löwdin's projections of the states", "program": "our DFT code", "known_error": "In our tests on 61 crystals, our DFT code and VASP agreed within 0.05 eV on a centre and 1 point on a share nine times in ten, but another choice of orbitals often changes a share by 10 to 60% of itself, and typically moves a centre by 0.1 eV, or by 0.3 for an early metal's d and 0.7 for a metal's p."}, "notes": ["Our DFT code projects the states on free atoms' orbitals, made orthogonal by Löwdin's method, and our own script averages over energy, so counts and shares are approximate.", "A shell's centre is the mean energy of the middle 80% of its filled states, over all its element's atoms, and its marks are the means around their 10% and 90% points. Its count includes its share of the bonds, so a formally empty shell has one too.", "Energies are from the Fermi level, and states are counted down to −12 eV, or −17 for Ga 4s and Ga 4p. A shell may have gaps between its marks, so its centre is a mean and needn't be a level. Weight in a distant band can pull a mark far out, and the centre too.", "Densities of states are of both spins, and are converged to about 5%, except beside narrow peaks and in dips. Those at the Fermi level are averaged over about 0.1 eV, so beside a steep edge they take in its tail.", "These states are calculated without spin–orbit coupling, which would split Au 5d."], "caution": "Some of these results are doubtful; see the notes after them.", "values": {"filled_shells": {"Cu 3d": {"electrons_per_atom": 9.8, "centre_eV": -2.83, "lower_mark_eV": -4.6, "upper_mark_eV": -2.0}, "Au 5d": {"electrons_per_atom": 9.7, "centre_eV": -4.86, "lower_mark_eV": -6.5, "upper_mark_eV": -2.8}, "Ga 4s": {"electrons_per_atom": 1.4, "centre_eV": -6.95, "lower_mark_eV": -9.9, "upper_mark_eV": -1.1}, "Ga 4p": {"electrons_per_atom": 2.5, "centre_eV": -4.34, "lower_mark_eV": -7.7, "upper_mark_eV": -0.7}}, "states_at_the_fermi_level_per_eV_per_atom": 0.27, "mean_states_per_eV_per_atom_in_ranges_from_the_fermi_level": {"−1.5 to 0 eV": 0.32, "−0.3 to 0 eV": 0.29, "0 to 0.3 eV": 0.28, "0 to 1.5 eV": 0.27}, "shares_at_the_fermi_level_percent": {"Ga 4p": 26, "Au 5d": 17, "Cu 3d": 9, "Ga 4s": 8, "the rest": 41}, "states_at_the_fermi_level_per_eV_per_atom_of_its_element": {"Cu 3d": 0.091, "Au 5d": 0.083, "Ga 4s": 0.12, "Ga 4p": 0.38}}, "structure": {"cell": {"a": 4.913, "b": 6.182, "c": 6.505, "alpha": 107.92, "beta": 108.21, "gamma": 97.57}, "sites": [["Cu", "1a", 0, 0, 0], ["Cu", "2i", 0.2843, 0.4513, 0.1005], ["Au", "2i", 0.1615, 0.6062, 0.7482], ["Au", "2i", 0.3771, 0.2601, 0.435], ["Au", "2i", 0.3865, 0.0883, 0.8073], ["Ga", "2i", 0.1245, 0.8082, 0.3108]], "relaxed_in": "r²SCAN", "starting_structure": "a calculated one from the Alexandria database"}, "ground_state": {"method": "r²SCAN", "program": "our DFT code", "energy_above_hull_meV_per_atom": 41, "magnetic_order": "none"}, "notes_on_the_results": {"notes": ["Within 1.5 eV of the Fermi level the density of states, per eV and atom and averaged over about 0.1 eV, is highest (0.40) at the lower end of that range. Within 1.5 eV of the Fermi level it is lowest (0.25) at +0.50 eV.", "The rest of the states lies in shells that aren't named, such as most elements' outer s, or in no orbital, as between the atoms. At the Fermi level it is so large that the named shells are a poor description. Most metals' empty p shells aren't projected on, so their neighbours' counts and shares take in part of that weight."]}, "run_times": {"this_property": ["Our DFT code, r²SCAN single point with density of states (11 atoms, 288 k-points, 2,160-point k-mesh for the density of states): 1.9 min on 16 vCPUs (AMD EPYC)."]}}